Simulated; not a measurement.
{"film": "Ru", "face": "Ru(10-11)", "precursor": "Ru(EtCp)(dmpd)", "co_reactants": ["O3", "H2"], "abbreviations": {"dmpd": "2,4-dimethylpentadienyl, C7H11", "Hdmpd": "2,4-dimethyl-1,3-pentadiene, C7H12", "EtCpH": "1-ethylcyclopentadiene, C7H10", "EtCp": "ethylcyclopentadienyl, C7H9"}, "about": "A calculated cycle of thermal atomic layer deposition (ALD), in growth on one face of the film itself, so it says nothing of nucleation on another material. Its values are calculated, and use a measurement only where they say so. The precursor and the process may never have been tried, and volatility wasn't calculated. * marks an adsorbed species, (g) a gas and (s) a solid. Formulas show which atoms are joined, and no multiple bonds.", "caveat": "In rev-vdW-DF2's tests of this slab with Cl, CO and an adatom, a finer k-mesh than the energies' moved an energy of adsorption by up to 0.02 eV (1.0%), a wider cell (where the site was the same) by 0.008 eV (0.4%), and more held layers by 0.09 eV (4.8%), where the percentages are of those energies' mean size.", "series": ["Thermal ALD on Ru(10-11) with O3 and then H2, in which the metal's precursor changes", "Thermal ALD on Ru(10-11) from Ru(EtCp)(dmpd), in which the co-reactant changes", "Thermal ALD from Ru(EtCp)(dmpd) and O3 and then H2, in which the film or its face changes"], "conditions": "Ru(EtCp)(dmpd) at 10 Pa for 2 s, then O3 at 100 Pa for 10 s, then H2 at 100 Pa for 10 s, each followed by 5 s in vacuum.", "method": {"slab": "The slab was cut from the crystal at rev-vdW-DF2's lattice (a = 2.711, c = 4.276 Å), and is 6.5 Å thick, with its lowest 50% of atoms held. In rev-vdW-DF2 its surface energy is 10% above that of the lowest face that was tried, (0001).", "dft": "Plane-wave PAW DFT in our DFT code. Each adsorbed fragment and each step was calculated alone on a slab about 11 to 14 Å wide. Learned potentials proposed poses and paths, and rev-vdW-DF2 gave the structures and the adsorbates' harmonic vibrations. r²SCAN+rVV10, optB88-vdW and RPBE are single points on those. optB88-vdW is close kin to rev-vdW-DF2, so their agreement shows little. RPBE has no dispersion, and can leave a molecule unbound on those structures, which acts as a false barrier to its landing, so its kinetics means little for bulky precursors.", "network": "The steps were listed by rule: the loss of each ligand, the scissions of small fragments, chosen transfers of H and of ligands, and the ways to volatile products. A step outside that list may be faster. A metal complex or silane that any of our cycles doses is taken only in the pose in which it lands, even where a step makes it on the face. Some have a form that is lower by 0.2 to about 2 eV, so such a step can be far too slow. A larger ligand breaks down only by the one or two routes that a rough search with the learned potential PET-MAD found easiest, and takes H in one order. That choice matters: for one Ru precursor, adding other cycles' carbon fragments cut the growth 7 to 600 times, and the precursor's own deposition thousands of times.", "rates": "Harmonic transition-state theory, on the adsorbates' own modes less a saddle's lowest, with those under 50 cm⁻¹ raised to that, and ideal gases with their full entropy. There's no tunnelling, and equivalent paths count once. Diffusion and a molecule's landing in its adsorbed state are assumed to have no barrier. An atom joins or leaves a solid, with no barrier, as a bare adatom. On a flat face a lone one usually lies well above the solid, so the last ligand may leave more easily at a real step or island. A metal atom can also do so with one of the face's O, as at a kink, and in a further run with one halogen. Either can give etching, which may or may not be real. Where DFT's layers of a compound film's own elements, or of Al or Zn, gather into islands, atoms also pass straight between those and the solids, which can speed etching as well as growth, though a step's values are a lone adatom's. Other atoms first have to leave theirs.", "simulation": "Our own mean-field rate equations, with 15 sites a nm² and nothing fitted to measurements, ran from the clean face for up to 100 cycles. Residues can go on building up for thousands, so even a growth that isn't marked as still changing may later fall, or stop. By-products never return, one with a metal, Si or B but no C or H leaves no faster than its vapour pressure in that functional allows (where it isn't also a reactant, and the calculated solids and 100 Pa of O2 can make it up; RPBE's is often many powers of ten above the others', and can give false etching), and the face keeps its structure. In a cycle, residues stay on top and block the face, and a solid that their chemical potentials favour is only noted. The precursor was also run by itself, on the steps that all its cycles on this face share, and once more with its metal's carbides, nitrides, oxides and phosphides free to grow and one atomic layer of the film within reach. Any carbon of its own can also become graphite, with no barrier, in a third such run, and in no other. In those three its own O, and its N except on a nitride, are crowded as its other fragments are. No other solid has a surface of its own, so the model can miss the growth of an oxide that ends a real window. The cycles ended sooner only where they repeated exactly, or were very slow to integrate. Any others are marked as still changing if their deposit varied by over 5% plus 0.005 atoms a nm² in the last 30, unless they swing. A swing's mean can depend on the time steps. Bare foreign adatoms that are under 1e-20 a site name no solid, unless the face also holds islands of them, or bare carbon chains.", "crowding": "A fragment's binding weakens as in DFT's layers of it, or of one with the same two or more atoms other than H, and steeply beyond the densest, which a small cell can make too sharp for a large ligand. Any other, and NH3, is raised by the layer's spreading pressure times its van der Waals footprint, and if it's volatile by at most its binding. Any attraction in DFT's layers is left out, unless single atoms gather into islands. A gas with a calculated vapour pressure counts as volatile above 1e-4 Pa, a sharp switch that can itself start or stop the growth. Only this cycle's own layers lend their curves, so another cycle on this face may crowd the same fragment differently. A molecule that may lie on top of the layer takes almost no room, so one that evaporates slowly can pile up past a layer. A metal complex's saddle is raised as its reactants are, and any other by the mean of its two sides. There are no hydrogen bonds between unlike species, so NH3 and H2O are hindered too much. In 5678 of our rev-vdW-DF2 calculations of a fragment or a saddle in a layer of another, made after this rule was chosen, the mean rise was 0.52 eV, and 0.80 eV by this rule, whose mean error was 0.50 eV (77% of the rises' mean size). 40% of those layers were of O, CO, Cl or F, and 75% on pure metals. A full layer can jam, since a step's products need their whole size in it, which can give a false lack of growth. Growth can be very sensitive to those sizes: making one residue 7% smaller cut one cycle's a hundredfold, and giving fragments that differ only in H their own sizes, in place of one, moved some onsets by over 200 K, in several functionals alike. The model also assumes that H crowds only H, that bare metal atoms crowd only each other, that a co-reactant's own O, N, halogen, Si, B, Al or Zn species crowd only each other (but for O beside a halide or oxide precursor), and that all the rest crowd each other. In DFT's layers those groups do crowd each other. The assumption stands in for a real layer's defects and for reactions on top of it, so the groups' amounts can add up to more than a real face holds. One further run has a single group. Where a layer was calculated in two cells, and its lone fragment binds more strongly in the wider one than in the narrower, that gain is left out, as is any smaller repulsion. Here an adsorbed metal atom with two or more O and nothing else is crowded as those O are, since by its footprint it would take the place of a layer of O. DFT's few cells of such oxides among O crowd them less than that, so their escape may be underestimated."}, "checks_against_measurements": ["This model missed our pass mark against published processes (70% of each outcome right, and temperatures within 50 K, better than guessing their median and 75% in order). So did an earlier version, whose cases guided its changes. It ran at its own doses, on flat faces, and is fitted to no case, but wasn't built blind to any. Growth counted, self-limited or not, at any temperature that the paper tried, unless one foreign solid stayed favoured. The figures are rev-vdW-DF2's. Its new cases are too few for a pass. Of 6 processes that grew the metal, it grew it in 3, but all of those are just old cases with one more dose. In 6 that grew an oxide or a nitride, it grew no metal, but nothing else either. For 7 precursors, its temperatures of decomposition were a mean 219 K from the published ones (42% of the absolute temperature; +162 K with its sign), or 120 K (23%; +40 K) if their carbon can become graphite, against 85 K for guessing their median. Many of the published ones are only upper bounds, and one is disputed. On the old cases, which are no test of the changes, it grew the metal in 19 of the 24 that did (RPBE in 4, and rev-vdW-DF2 in 2 if every adsorbate crowds every other), and wrongly in 3 of the 11 that didn't. It was off by 78 K (16%; +58 K) in 18 lowest reported temperatures of growth, against 47 K for guessing, and by 267 K (50%; +255 K) in 8 of decomposition, or 126 K (24%; +37 K) with graphite, against 86 K. Temperatures outside 50 to 650 °C count as those ends, and without graphite 9 of the 15 precursors didn't decompose below 650 °C. Most of the processes that grew the metal burn the ligands of Ru, Rh or Ir, and none confirms the model's growth from a chloride, or of a silicide or an aluminide.", "The model also missed our pass mark on published processes for Co, Cu, Ni, Pt, W and four nitrides, with no silicide or aluminide among them. They were listed beforehand, but the model was then changed after runs on closely related cycles, and a few weren't calculated. In rev-vdW-DF2 it grew the metal in 13 of 15 that did (7 if every adsorbate crowds every other, and 4 in RPBE), though two of those were only a Cu precursor's own decomposition. The count stayed at 13 until more of nitrogen's steps were added, which made it 14, but that came after these results had been seen, so the gain is no test. It grew the metal in just 2 of 12 more that had been set aside as poorer tests. It grew a conducting nitride in 2 of 10 that did, and only from 450 °C. Of 28 that gave an oxide, another nitride or nothing, it wrongly grew the conductor in 11 (4 with that crowding), and nothing in 14. With O₂ or O₃ as the only co-reactant, all 12 processes of Co, Cu, Ni and W really gave oxides, but it gave the metal in 7. It was off by a mean 122 K (23% of the absolute temperature; +89 K with its sign) in 11 lowest reported temperatures of growth, most of all on the nitrides, against 79 K for guessing their median. In 11 temperatures of decomposition, many only bounds and none on Cu or Ni, it was off by 264 K (51%; +264 K), or 135 K (26%; +84 K) with graphite, against 66 K. Those figures count as 650 °C the 2 that didn't grow below that, and the 7 that didn't decompose (1 with graphite).", "Against the tabulated enthalpies of 26 whole reactions of 12 precursors (halides, carbonyls and RuO₄), for each molecule of precursor, the mean absolute error was 1.57 eV (47% of the mean size) in rev-vdW-DF2, 1.59 (47%) in r²SCAN+rVV10, 1.94 (57%) in optB88-vdW and 1.76 (52%) in RPBE. Every one was too far uphill in every method, so the methods' spread doesn't show this error. VASP repeated three of them in all but RPBE, and was a further 0.05 to 0.36 eV uphill (2% to 13% of the error). In rev-vdW-DF2, 93 differences between them of over 0.3 eV (5.1 on average) were 15% off, and 95% had the right sign. So rev-vdW-DF2 missed our pass mark (0.5 eV and 15%). For 3 that burn two precursors' ligands, the mean absolute error was 5.53 eV (8.9% of the mean size) in rev-vdW-DF2, 4.46 (7.1%) in r²SCAN+rVV10, 5.67 (9.1%) in optB88-vdW and 4.88 (7.8%) in RPBE. So rev-vdW-DF2 missed our pass mark (the same).", "Against 15 barriers of small molecules on Ru, Rh, Ir and NiAl, derived from measurements (three are those of functionals that match molecular beams, one of them RPBE), the mean absolute error was 0.41 eV (46% of the mean size) in rev-vdW-DF2, 0.50 (55%) in r²SCAN+rVV10, 0.35 (39%) in optB88-vdW and 0.16 (18%) in RPBE. On average rev-vdW-DF2 put the 7 from the gas 0.56 eV (77%) too low, the 5 splittings on the surface 0.29 eV (31%) too low and the 3 recombinations 0.28 eV (22%) too high. In rev-vdW-DF2, 29 differences between them of over 0.2 eV (0.87 on average) were 58% off, and 86% had the right sign. So rev-vdW-DF2 missed our pass mark (0.2 eV and 25%, with differences under 50% off and 85% right in sign). RPBE met it. Trends between faces are barely tested. No measured case had a halogen, a precursor or a large ligand, or was on Mo or a silicide.", "Against 9 binding energies of H, O and small molecules on Ru, Rh and Ir, derived from measurements, the mean absolute error was 0.33 eV (29% of the mean size) in rev-vdW-DF2, 0.49 (43%) in r²SCAN+rVV10, 0.33 (29%) in optB88-vdW and 0.29 (25%) in RPBE. In rev-vdW-DF2, all of them were too strong. RPBE's error is mostly that of NH₃ and two alkanes, which it binds too weakly or not at all. In rev-vdW-DF2, 7 differences between them of over 0.2 eV (0.61 on average) were 25% off, and 100% had the right sign. So rev-vdW-DF2 missed our pass mark (0.2 eV and 25%, with differences under 50% off and 85% right in sign). Trends between faces are barely tested. No measured case had a halogen, a precursor or a large ligand, or was on Mo or a compound."], "this_network": {"fragments": 123, "steps": {"with a saddle": 202, "with no saddle on their lowest proposed path": 4, "with an estimated top": 10}, "layers": 12}, "how_steps_are_given": "Each functional's list is the reaction energy and the barrier (electronic, in eV), and log10 of the rate constant per second at 200, 300 and 400 °C. All are for the bare face, and count from reactants that lie apart, so crowding changes them. A rate is the constant times each reactant's coverage, and a landing's is for one site at its dose's pressure. The bonds and the prefactor are rev-vdW-DF2's, and the prefactor goes with the electronic barrier at 300 °C. The lists of fastest steps rank only scissions, chosen transfers and desorption, and not additions or most other reverse steps, which may be faster.", "cycle": {"simulation": "rev-vdW-DF2's at 300 °C", "outcome": "self-limited growth", "its last cycle's balance for each Ru atom, to two figures, without traces but with side reactions, which an endless supply of gas can make huge": "Ru(EtCp)(dmpd)(g) + 2.1e+07 O3(g) + 5.2 H2(g) → Ru(s) + 14 CO2(g) + 3.2e+07 O2(g) + 15 H2O(g)", "route": "One closed route along that cycle's net flows, for one unit of Ru. Others run beside it, so its net reaction needn't be the balance. On balance this route takes up no H2.", "net": {"reaction": "Ru(EtCp)(dmpd)(g) + 38/3 O3(g) → Ru(s) + 14 CO2(g) + 10 H2O(g)", "electronic energy, and free energy at 200, 300 and 400 °C with each gas at 1 bar, in eV": {"rev-vdW-DF2": [-95.15, -101.58, -103.03, -104.45], "r²SCAN+rVV10": [-100.5, -106.93, -108.38, -109.8], "optB88-vdW": [-95.78, -102.21, -103.66, -105.08], "RPBE": [-96.33, -102.76, -104.21, -105.63]}, "agreement": "The functionals agree on the sign at 300 °C, where they differ by up to 5.35 eV, or 5% of its mean size.", "by_other_methods": {"about": "Enthalpy at 298 K, partly from measurement. The gases and the solid's free atoms are in each method, in Gaussians, with rev-vdW-DF2's vibrations. The atoms condense by their elements' measured enthalpies of sublimation (CRC Handbook, 2000), and a compound forms from its elements in rev-vdW-DF2. It has no spin–orbit coupling, whose lowering of a heavy atom would put deposition further downhill. No rate or simulation uses it. Against the tabulated enthalpies of 12 reductions of gaseous halides and oxides by H₂, the mean absolute error was 0.46 eV (20% of the mean size) in ωB97M-V, 0.55 (23%) in ωB97M(2) and 0.35 (15%) in CCSD(T). So ωB97M-V missed our pass mark (0.5 eV and 15%). On the 26 reactions by which the slabs' methods were checked, the mean absolute error was 0.72 eV (21% of the mean size) in ωB97M-V, 0.85 (25%) in ωB97M(2) and 0.32 (9.4%) in CCSD(T). On the 3 that burn ligands, the mean absolute error was 1.68 eV (2.7% of the mean size) in ωB97M-V, 1.68 (2.7%) in ωB97M(2) and 0.32 (2.1%) in CCSD(T) (on the 1 that gave a value). No scored case had Rh or Ir.", "enthalpy_at_25_°C_eV": {"CCSD(T)": -102.84, "ωB97M-V": -105.92, "ωB97M(2)": -105.03}}}, "doses": [{"dose": "Ru(EtCp)(dmpd)", "sum": "Ru(EtCp)(dmpd)(g) → Ru(s) + CCHCHC* + 9 H2(g) + 10 C*", "steps": [{"step": "Ru(EtCp)(dmpd)(g) → Ru(EtCp)(dmpd)*", "rev-vdW-DF2": [-1.8, 0.0, 3.7, 3.6, 3.6], "r²SCAN+rVV10": [-2.29, 0.0, 3.7, 3.6, 3.6], "optB88-vdW": [-1.74, 0.0, 3.7, 3.6, 3.6], "RPBE": [0.75, 0.75, -8.8, -7.5, -6.5]}, {"step": "Ru(EtCp)(dmpd)* → Ru(cyclo[C(CHCH3)CHCHCHCH])(dmpd)* + H*", "rev-vdW-DF2": [-3.06, 0.34, 10.5, 10.9, 11.2], "r²SCAN+rVV10": [-3.33, 0.36, 10.3, 10.8, 11.1], "optB88-vdW": [-2.86, 0.5, 8.8, 9.5, 10.0], "RPBE": [-1.83, 0.3, 10.9, 11.2, 11.5], "bonds_at_the_saddle": "C–H 1.47 Å", "log10_prefactor": 13.9}, {"step": "Ru(cyclo[C(CHCH3)CHCHCHCH])(dmpd)* → Ru(dmpd)* + cyclo[C(CHCH3)CHCHCHCH]*", "rev-vdW-DF2": [-1.03, 0.37, 9.7, 10.2, 10.6], "r²SCAN+rVV10": [-1.13, 9.2, 9.8, 10.2], "optB88-vdW": [-0.98, 0.45, 8.8, 9.4, 9.9], "RPBE": [-1.15, 9.2, 9.8, 10.2], "bonds_at_the_saddle": "Ru–C 2.52 Å", "log10_prefactor": 13.4}, {"step": "Ru(dmpd)* → Ru* + dmpd*", "note": "Its lowest proposed path had no saddle. Any further barrier is the height of a pose on that path over the lowest one.", "rev-vdW-DF2": [-0.09, 9.2, 9.9, 10.4], "r²SCAN+rVV10": [-0.05, 0.47, 8.6, 9.4, 9.9], "optB88-vdW": [0.02, 0.47, 8.7, 9.4, 10.0], "RPBE": [0.01, 0.58, 7.5, 8.4, 9.1], "log10_prefactor": 13.5}, {"step": "dmpd* → CH3C(CH2)CC(CH2)CH3* + H*", "rev-vdW-DF2": [0.29, 11.2, 11.5, 11.8], "r²SCAN+rVV10": [-0.45, 0.31, 10.9, 11.4, 11.7], "optB88-vdW": [-0.39, 0.34, 10.7, 11.2, 11.5], "RPBE": [-0.42, 0.33, 10.8, 11.2, 11.6], "bonds_at_the_saddle": "C–H 1.63 Å", "log10_prefactor": 14.1}, {"step": "CH3C(CH2)CC(CH2)CH3* → CH3C(CH)CC(CH2)CH3* + H*", "rev-vdW-DF2": [-0.51, 0.24, 11.6, 11.9, 12.2], "r²SCAN+rVV10": [-0.66, 0.24, 11.6, 11.9, 12.1], "optB88-vdW": [-0.36, 0.27, 11.3, 11.7, 11.9], "RPBE": [-0.45, 0.27, 11.3, 11.7, 11.9], "bonds_at_the_saddle": "C–H 1.58 Å", "log10_prefactor": 14.0}, {"step": "CH3C(CH)CC(CH2)CH3* → CH3C(CH)CC(CH)CH3* + H*", "rev-vdW-DF2": [-0.42, 0.43, 10.0, 10.7, 11.1], "r²SCAN+rVV10": [-0.48, 0.47, 9.6, 10.3, 10.8], "optB88-vdW": [-0.37, 0.46, 9.7, 10.4, 10.9], "RPBE": [0.5, 9.3, 10.1, 10.6], "bonds_at_the_saddle": "C–H 1.54 Å", "log10_prefactor": 14.5}, {"step": "CH3C(CH)CC(CH)CH3* → CH3C(C)CC(CH)CH3* + H*", "rev-vdW-DF2": [-0.3, 0.63, 8.2, 9.1, 9.8], "r²SCAN+rVV10": [-0.34, 0.67, 7.8, 8.8, 9.5], "optB88-vdW": [-0.24, 0.67, 7.7, 8.8, 9.5], "RPBE": [-0.24, 0.7, 7.4, 8.5, 9.3], "bonds_at_the_saddle": "C–H 1.66 Å", "log10_prefactor": 14.7}, {"step": "cyclo[C(CHCH3)CHCHCHCH]* → cyclo[C(CHCH2)CHCHCHCH]* + H*", "rev-vdW-DF2": [-0.44, 0.32, 10.7, 11.1, 11.4], "r²SCAN+rVV10": [-0.5, 0.31, 10.8, 11.2, 11.5], "optB88-vdW": [-0.39, 9.7, 10.3, 10.7], "RPBE": [-0.25, 0.45, 9.3, 9.9, 10.4], "bonds_at_the_saddle": "C–H 1.48 Å", "log10_prefactor": 13.9}, {"step": "cyclo[C(CHCH2)CHCHCHCH]* → cyclo[C(CHCH)CHCHCHCH]* + H*", "rev-vdW-DF2": [-0.28, 0.42, 9.8, 10.4, 10.8], "r²SCAN+rVV10": [-0.37, 0.43, 9.7, 10.3, 10.8], "optB88-vdW": [-0.18, 0.47, 9.3, 10.0, 10.5], "RPBE": [-0.22, 0.47, 9.3, 10.0, 10.5], "bonds_at_the_saddle": "C–H 1.63 Å", "log10_prefactor": 14.1}, {"step": "CH3C(C)CC(CH)CH3* → CH3C(C)CH* + CH3CC*", "rev-vdW-DF2": [-0.5, 0.79, 5.6, 7.0, 8.0], "r²SCAN+rVV10": [-0.58, 0.81, 5.4, 6.8, 7.8], "optB88-vdW": [0.89, 4.6, 6.1, 7.2], "RPBE": [-0.58, 0.91, 4.3, 5.9, 7.1], "bonds_at_the_saddle": "C–C 1.92 Å", "log10_prefactor": 13.9}, {"step": "cyclo[C(CHCH)CHCHCHCH]* → cyclo[C(CHC)CHCHCHCH]* + H*", "rev-vdW-DF2": [-0.42, 0.4, 10.0, 10.6, 11.0], "r²SCAN+rVV10": [-0.48, 0.4, 10.1, 10.6, 11.0], "optB88-vdW": [-0.33, 0.46, 9.3, 10.0, 10.5], "RPBE": [-0.38, 0.44, 9.5, 10.2, 10.7], "bonds_at_the_saddle": "C–H 1.61 Å", "log10_prefactor": 14.1}, {"step": "cyclo[C(CHC)CHCHCHCH]* → CHCHCHCHCCHC*", "rev-vdW-DF2": [0.11, 0.82, 5.0, 6.3, 7.3], "r²SCAN+rVV10": [0.05, 0.84, 4.7, 6.1, 7.1], "optB88-vdW": [0.16, 0.9, 4.1, 5.6, 6.7], "RPBE": [0.21, 0.91, 4.0, 5.5, 6.6], "bonds_at_the_saddle": "C–C 1.87 Å", "log10_prefactor": 13.5}, {"step": "CHCHCHCHCCHC* → CCHCHCHCCHC* + H*", "rev-vdW-DF2": [-0.68, 0.22, 12.1, 12.4, 12.6], "r²SCAN+rVV10": [-0.8, 0.2, 12.4, 12.6, 12.7], "optB88-vdW": [-0.57, 0.32, 11.0, 11.5, 11.8], "RPBE": [-0.68, 0.25, 11.8, 12.1, 12.3], "bonds_at_the_saddle": "C–H 1.46 Å", "log10_prefactor": 14.3}, {"step": "CCHCHCHCCHC* → CCHCCHCHCC* + H*", "rev-vdW-DF2": [0.11, 0.89, 5.3, 6.7, 7.8], "r²SCAN+rVV10": [0.07, 0.88, 5.4, 6.8, 7.8], "optB88-vdW": [0.15, 0.95, 4.7, 6.2, 7.3], "RPBE": [0.16, 0.98, 4.3, 5.9, 7.0], "bonds_at_the_saddle": "C–H 1.69 Å", "log10_prefactor": 14.5}, {"step": "CCHCCHCHCC* → CHCCHCHCC* + C*", "rev-vdW-DF2": [-0.64, 0.95, 3.9, 5.6, 6.8], "r²SCAN+rVV10": [-0.74, 0.95, 3.9, 5.6, 6.8], "optB88-vdW": [-0.55, 1.06, 2.8, 4.7, 6.0], "RPBE": [-0.55, 0.97, 3.7, 5.4, 6.6], "bonds_at_the_saddle": "C–C 1.79 Å", "log10_prefactor": 13.9}, {"step": "CHCCHCHCC* → CCHCHCC* + CH*", "rev-vdW-DF2": [-0.53, 0.98, 3.7, 5.5, 6.8], "r²SCAN+rVV10": [-0.61, 1.02, 3.3, 5.2, 6.5], "optB88-vdW": [-0.51, 1.03, 3.2, 5.0, 6.4], "RPBE": [-0.65, 0.9, 4.6, 6.2, 7.4], "bonds_at_the_saddle": "C–C 1.86 Å", "log10_prefactor": 14.1}, {"step": "CH3C(C)CH* → CH3CC* + CH*", "rev-vdW-DF2": [-0.68, 0.59, 7.0, 8.0, 8.8], "r²SCAN+rVV10": [-0.74, 0.63, 6.6, 7.7, 8.5], "optB88-vdW": [-0.68, 0.64, 6.5, 7.6, 8.4], "RPBE": [-0.66, 0.66, 6.3, 7.4, 8.2], "bonds_at_the_saddle": "C–C 1.84 Å", "log10_prefactor": 13.2}, {"step": "CCHCHCC* → CCHCHC* + C*", "rev-vdW-DF2": [-1.15, 0.76, 5.2, 6.5, 7.5], "r²SCAN+rVV10": [-1.35, 0.71, 5.7, 7.0, 7.9], "optB88-vdW": [-0.95, 0.93, 3.5, 5.1, 6.3], "RPBE": [-0.91, 0.91, 3.6, 5.2, 6.4], "bonds_at_the_saddle": "C–C 1.83 Å", "log10_prefactor": 13.3}, {"step": "CH3CC* → CH3C* + C*", "times": "2", "rev-vdW-DF2": [-0.88, 0.58, 7.5, 8.5, 9.3], "r²SCAN+rVV10": [-1.04, 0.55, 7.8, 8.8, 9.5], "optB88-vdW": [-0.75, 0.69, 6.4, 7.6, 8.5], "RPBE": [-0.71, 0.67, 6.7, 7.8, 8.7], "bonds_at_the_saddle": "C–C 1.88 Å", "log10_prefactor": 13.7}, {"step": "CH3C* → CH2C* + H*", "times": "2", "rev-vdW-DF2": [0.04, 0.61, 7.1, 8.0, 8.7], "r²SCAN+rVV10": [-0.03, 0.6, 7.2, 8.1, 8.8], "optB88-vdW": [0.12, 0.67, 6.4, 7.5, 8.2], "RPBE": [0.21, 0.72, 5.9, 7.1, 7.9], "bonds_at_the_saddle": "C–H 1.66 Å", "log10_prefactor": 13.4}, {"step": "CH2C* → CHC* + H*", "times": "2", "rev-vdW-DF2": [-0.31, 0.39, 10.2, 10.7, 11.1], "r²SCAN+rVV10": [0.37, 10.4, 10.9, 11.2], "optB88-vdW": [-0.2, 0.46, 9.4, 10.0, 10.5], "RPBE": [-0.21, 0.46, 9.4, 10.1, 10.5], "bonds_at_the_saddle": "C–H 1.52 Å", "log10_prefactor": 14.1}, {"step": "CHC* → CH* + C*", "times": "2", "rev-vdW-DF2": [-1.05, 0.52, 7.7, 8.6, 9.2], "r²SCAN+rVV10": [-1.2, 0.52, 7.7, 8.6, 9.2], "optB88-vdW": [-0.97, 0.58, 7.0, 8.1, 8.8], "RPBE": [-0.96, 0.55, 7.3, 8.3, 9.0], "bonds_at_the_saddle": "C–C 1.92 Å", "log10_prefactor": 13.2}, {"step": "CH* → C* + H*", "times": "4", "rev-vdW-DF2": [-0.12, 0.9, 5.1, 6.6, 7.6], "r²SCAN+rVV10": [-0.23, 0.88, 5.3, 6.8, 7.8], "optB88-vdW": [-0.03, 1.01, 4.0, 5.7, 6.8], "RPBE": [-0.03, 0.97, 4.4, 6.0, 7.1], "bonds_at_the_saddle": "C–H 1.47 Å", "log10_prefactor": 14.5}, {"step": "2 H* → H2*, with no saddle by assumption", "times": "9", "note": "Many starts of H2* fell apart as they relaxed on the learned potential PET-MAD, so the simulation lets it split and rejoin with no saddle, beside any path that has one. DFT didn't test that.", "reaction_energy_eV": {"rev-vdW-DF2": 0.81, "r²SCAN+rVV10": 0.92, "optB88-vdW": 0.74, "RPBE": 0.74}}, {"step": "H2* → H2(g)", "times": "9", "rev-vdW-DF2": [0.53, 0.53, 9.0, 9.9, 10.5], "r²SCAN+rVV10": [0.68, 0.68, 7.4, 8.6, 9.4], "optB88-vdW": [0.47, 0.47, 9.6, 10.4, 10.9], "RPBE": [0.32, 0.32, 11.3, 11.8, 12.1], "log10_prefactor": 14.6}, {"step": "Ru* → Ru(s)", "reaction_energy_eV": {"rev-vdW-DF2": -0.82, "r²SCAN+rVV10": -0.86, "optB88-vdW": -0.75, "RPBE": -0.7}}]}, {"dose": "O3", "sum": "CCHCHC* + 38/3 O3(g) + 10 C* → 14 CO2(g) + H2O(g) + 9 O*", "steps": [{"step": "CCHCHC* → 2 CHC*", "rev-vdW-DF2": [0.2, 1.47, -1.1, 1.5, 3.4], "r²SCAN+rVV10": [0.11, 1.52, -1.6, 1.1, 3.0], "optB88-vdW": [0.28, 1.5, -1.4, 1.2, 3.1], "RPBE": [0.21, 1.53, -1.7, 1.0, 2.9], "bonds_at_the_saddle": "C–C 2.02 Å", "log10_prefactor": 14.5}, {"step": "O3(g) → 3 O*", "times": "38/3", "note": "No minimum was found for O3*, whose pieces stand for it.", "rev-vdW-DF2": [-10.74, 0.0, 5.1, 5.0, 5.0], "r²SCAN+rVV10": [-11.52, 0.0, 5.1, 5.0, 5.0], "optB88-vdW": [-10.78, 0.0, 5.1, 5.0, 5.0], "RPBE": [-9.54, 0.0, 5.1, 5.0, 5.0]}, {"step": "CHC* → CH* + C*", "times": "2", "values": "as above"}, {"step": "CH* + O* → HCO*", "times": "2", "rev-vdW-DF2": [1.33, 1.9, -7.3, -3.7, -1.2], "r²SCAN+rVV10": [1.44, 2.04, -8.8, -5.0, -2.3], "optB88-vdW": [1.26, 1.81, -6.4, -3.0, -0.6], "RPBE": [1.3, 1.89, -7.3, -3.7, -1.2], "bonds_at_the_saddle": "C–O 1.90 Å", "log10_prefactor": 12.9}, {"step": "HCO* → CO* + H*", "times": "2", "rev-vdW-DF2": [-0.67, 0.53, 9.0, 9.8, 10.4], "r²SCAN+rVV10": [-0.71, 0.48, 9.5, 10.3, 10.8], "optB88-vdW": [-0.6, 0.59, 8.3, 9.2, 9.9], "RPBE": [-0.81, 0.52, 9.1, 9.9, 10.5], "bonds_at_the_saddle": "C–H 1.49 Å", "log10_prefactor": 14.5}, {"step": "C* + O* → CO*", "times": "12", "rev-vdW-DF2": [0.78, 2.29, -10.9, -6.7, -3.7], "r²SCAN+rVV10": [0.95, 2.45, -12.6, -8.1, -4.9], "optB88-vdW": [0.69, 2.28, -10.8, -6.6, -3.6], "RPBE": [0.52, 2.25, -10.5, -6.4, -3.4], "bonds_at_the_saddle": "C–O 1.76 Å", "log10_prefactor": 13.4}, {"step": "CO* + O* → CO2*", "times": "14", "rev-vdW-DF2": [1.28, 1.52, -3.3, -0.5, 1.5], "r²SCAN+rVV10": [1.24, 1.58, -4.0, -1.0, 1.0], "optB88-vdW": [1.27, 1.46, -2.7, 0.1, 2.0], "RPBE": [1.4, 1.51, -3.2, -0.4, 1.6], "bonds_at_the_saddle": "C–O 1.68 Å", "log10_prefactor": 12.9}, {"step": "CO2* → CO2(g)", "times": "14", "rev-vdW-DF2": [0.86, 0.86, 7.4, 9.0, 10.1], "r²SCAN+rVV10": [1.14, 1.14, 4.4, 6.5, 8.0], "optB88-vdW": [0.79, 0.79, 8.1, 9.6, 10.6], "RPBE": [-0.15, 0.0, 13.0, 13.1, 13.1], "log10_prefactor": 16.5}, {"step": "H* + O* → OH*", "times": "2", "rev-vdW-DF2": [0.59, 1.33, -0.3, 2.1, 3.8], "r²SCAN+rVV10": [0.61, 1.43, -1.4, 1.2, 3.0], "optB88-vdW": [0.55, 1.32, -0.2, 2.1, 3.8], "RPBE": [0.6, 1.34, -0.4, 2.0, 3.7], "bonds_at_the_saddle": "O–H 1.35 Å", "log10_prefactor": 13.8}, {"step": "2 OH* → H2O* + O*", "rev-vdW-DF2": [0.23, 0.61, 6.4, 7.5, 8.3], "r²SCAN+rVV10": [0.36, 0.72, 5.2, 6.5, 7.4], "optB88-vdW": [0.21, 0.56, 6.9, 7.9, 8.6], "RPBE": [-0.07, 0.46, 8.0, 8.8, 9.4], "bonds_at_the_saddle": "O–H 1.05 Å, H–O 1.48 Å", "log10_prefactor": 12.8}, {"step": "H2O* → H2O(g)", "rev-vdW-DF2": [0.65, 0.65, 8.6, 9.6, 10.3], "r²SCAN+rVV10": [0.78, 0.78, 7.3, 8.5, 9.4], "optB88-vdW": [0.66, 0.66, 8.5, 9.6, 10.2], "RPBE": [0.26, 0.26, 12.8, 13.1, 13.1], "log10_prefactor": 15.4}]}, {"dose": "H2", "sum": "9 H2(g) + 9 O* → 9 H2O(g)", "steps": [{"step": "H2(g) → H2*", "times": "9", "rev-vdW-DF2": [-0.53, 0.0, 5.8, 5.7, 5.7], "r²SCAN+rVV10": [-0.68, 0.0, 5.8, 5.7, 5.7], "optB88-vdW": [-0.47, 0.0, 5.8, 5.7, 5.7], "RPBE": [-0.32, 0.0, 5.8, 5.7, 5.7]}, {"step": "H2* → 2 H*, with no saddle by assumption", "times": "9", "note": "Many starts of H2* fell apart as they relaxed on the learned potential PET-MAD, so the simulation lets it split and rejoin with no saddle, beside any path that has one. DFT didn't test that.", "reaction_energy_eV": {"rev-vdW-DF2": -0.81, "r²SCAN+rVV10": -0.92, "optB88-vdW": -0.74, "RPBE": -0.74}}, {"step": "H* + O* → OH*", "times": "18", "values": "as above"}, {"step": "2 OH* → H2O* + O*", "times": "9", "values": "as above"}, {"step": "H2O* → H2O(g)", "times": "9", "values": "as above"}]}]}, "competing_reactions": {"fastest_steps_of_each_reactant_and_ligand": {"Ru(EtCp)(dmpd)*": [{"step": "Ru(EtCp)(dmpd)* → Ru(cyclo[C(CHCH3)CHCHCHCH])(dmpd)* + H*", "values": "as above"}, {"step": "Ru(EtCp)(dmpd)* → Ru(EtCp)* + dmpd*", "note": "Its top isn't a converged saddle, but is held where a learned potential's was.", "rev-vdW-DF2": [-3.43, 0.49, 8.2, 9.0, 9.6], "r²SCAN+rVV10": [-3.63, 0.44, 8.8, 9.5, 10.0], "optB88-vdW": [-3.33, 0.52, 8.0, 8.8, 9.4], "RPBE": [-3.06, 0.54, 7.7, 8.7, 9.3], "log10_prefactor": 13.4}, {"step": "Ru(EtCp)(dmpd)* → Ru(CH3C(CH2)CC(CH2)CH3)(EtCp)* + H*", "rev-vdW-DF2": [-3.09, 0.87, 6.5, 7.9, 8.9], "r²SCAN+rVV10": [-3.3, 0.92, 6.0, 7.5, 8.5], "optB88-vdW": [-2.87, 0.96, 5.6, 7.1, 8.2], "RPBE": [-2.33, 0.74, 7.9, 9.0, 9.8], "bonds_at_the_saddle": "C–H 1.60 Å", "log10_prefactor": 15.5}, {"step": "Ru(EtCp)(dmpd)* → Ru(EtCp)(dmpd)(g)", "rev-vdW-DF2": [1.8, 1.8, -1.7, 1.8, 4.1], "r²SCAN+rVV10": [2.29, 2.29, -6.8, -2.5, 0.5], "optB88-vdW": [1.74, 1.74, -1.1, 2.2, 4.6], "RPBE": [-0.75, 0.0, 13.0, 13.1, 13.1], "log10_prefactor": 17.6}], "H2*": [{"step": "H2* → 2 H*", "rev-vdW-DF2": [-0.81, 0.03, 13.0, 13.1, 13.1], "r²SCAN+rVV10": [-0.92, 0.02, 13.0, 13.1, 13.1], "optB88-vdW": [-0.74, 0.05, 12.9, 12.9, 12.9], "RPBE": [-0.74, 0.04, 13.0, 13.0, 13.0], "bonds_at_the_saddle": "H–H 1.07 Å", "log10_prefactor": 13.3}, {"step": "H2* → H2(g)", "values": "as above"}], "dmpd*": [{"step": "dmpd* → CH3C(CH2)CC(CH2)CH3* + H*", "values": "as above"}, {"step": "dmpd* + O* → CH3C(CH2)CC(CH2)CH3* + OH*", "rev-vdW-DF2": [0.18, 1.39, -0.3, 2.1, 3.8], "r²SCAN+rVV10": [0.16, 1.48, -1.2, 1.3, 3.2], "optB88-vdW": [0.16, 1.41, -0.4, 2.0, 3.7], "RPBE": [0.18, 1.43, -0.7, 1.8, 3.5], "bonds_at_the_saddle": "C–H 1.45 Å, H–O 1.34 Å", "log10_prefactor": 14.4}], "(EtCp)*": [{"step": "(EtCp)* → cyclo[C(CHCH3)CHCHCHCH]* + H*", "rev-vdW-DF2": [-0.62, 0.0, 13.0, 13.1, 13.1], "r²SCAN+rVV10": [-0.72, 0.0, 13.0, 13.1, 13.1], "optB88-vdW": [-0.56, 0.07, 13.0, 13.1, 13.1], "RPBE": [-0.52, 0.06, 13.0, 13.1, 13.1], "bonds_at_the_saddle": "C–H 1.44 Å", "log10_prefactor": 13.1}, {"step": "(EtCp)* → cyclo[C(CH2CH2)CHCHCHCH]* + H*", "rev-vdW-DF2": [-0.31, 0.46, 9.1, 9.7, 10.1], "r²SCAN+rVV10": [-0.39, 0.47, 9.0, 9.6, 10.1], "optB88-vdW": [-0.23, 0.55, 8.1, 8.9, 9.5], "RPBE": [-0.12, 0.64, 7.1, 8.1, 8.7], "bonds_at_the_saddle": "C–H 1.56 Å", "log10_prefactor": 13.7}, {"step": "(EtCp)* + O* → cyclo[C(CHCH3)CHCHCHCH]* + OH*", "rev-vdW-DF2": [-0.03, 1.2, 1.4, 3.5, 5.0], "r²SCAN+rVV10": [-0.12, 1.29, 0.5, 2.7, 4.3], "optB88-vdW": [-0.01, 1.25, 1.0, 3.1, 4.6], "RPBE": [0.08, 1.27, 0.8, 3.0, 4.5], "bonds_at_the_saddle": "C–H 1.44 Å, H–O 1.35 Å", "log10_prefactor": 14.1}]}, "the_precursor_alone": {"about": "One dose and purge of the precursor on the clean face at 400 °C, in rev-vdW-DF2's simulation.", "gases_given_off_less_taken_up_per_nm2": {"H2(g)": 5.0, "Ru(EtCp)(dmpd)(g)": -0.59}, "left_on_each_nm2": {"C*": 4.1, "CCHCHC*": 0.59, "CCHCHCC*": 0.31, "C2*": 0.071}, "one_of_its_routes": "Ru(EtCp)(dmpd)(g) → Ru(s) + CCHCHCC* + CCHCHC* + 8 H2(g) + 5 C*", "steps": [{"step": "Ru(EtCp)(dmpd)(g) → Ru(EtCp)(dmpd)*", "values": "as above"}, {"step": "Ru(EtCp)(dmpd)* → Ru(cyclo[C(CHCH3)CHCHCHCH])(dmpd)* + H*", "values": "as above"}, {"step": "Ru(cyclo[C(CHCH3)CHCHCHCH])(dmpd)* → Ru(dmpd)* + cyclo[C(CHCH3)CHCHCHCH]*", "values": "as above"}, {"step": "Ru(dmpd)* → Ru* + dmpd*", "values": "as above"}, {"step": "dmpd* → CH3C(CH2)CC(CH2)CH3* + H*", "values": "as above"}, {"step": "CH3C(CH2)CC(CH2)CH3* → CH3C(CH)CC(CH2)CH3* + H*", "values": "as above"}, {"step": "CH3C(CH)CC(CH2)CH3* → CH3C(CH)CC(CH)CH3* + H*", "values": "as above"}, {"step": "CH3C(CH)CC(CH)CH3* → CH3C(C)CC(CH)CH3* + H*", "values": "as above"}, {"step": "cyclo[C(CHCH3)CHCHCHCH]* → cyclo[C(CHCH2)CHCHCHCH]* + H*", "values": "as above"}, {"step": "cyclo[C(CHCH2)CHCHCHCH]* → cyclo[C(CHCH)CHCHCHCH]* + H*", "values": "as above"}, {"step": "CH3C(C)CC(CH)CH3* → CH3C(C)CH* + CH3CC*", "values": "as above"}, {"step": "cyclo[C(CHCH)CHCHCHCH]* → cyclo[C(CHC)CHCHCHCH]* + H*", "values": "as above"}, {"step": "cyclo[C(CHC)CHCHCHCH]* → CHCHCHCHCCHC*", "values": "as above"}, {"step": "CHCHCHCHCCHC* → CCHCHCHCCHC* + H*", "values": "as above"}, {"step": "CCHCHCHCCHC* → CCHCCHCHCC* + H*", "values": "as above"}, {"step": "CCHCCHCHCC* → CHCCHCHCC* + C*", "values": "as above"}, {"step": "CHCCHCHCC* → CCHCHCC* + CH*", "values": "as above"}, {"step": "CH3C(C)CH* → CH3CC* + CH*", "values": "as above"}, {"step": "CH3CC* → CH3C* + C*", "times": "2", "values": "as above"}, {"step": "CH3C* → CH2C* + H*", "times": "2", "values": "as above"}, {"step": "CH2C* → CHC* + H*", "times": "2", "values": "as above"}, {"step": "2 CHC* → CCHCHC*", "rev-vdW-DF2": [-0.2, 1.27, -0.8, 1.6, 3.3], "r²SCAN+rVV10": [-0.11, 1.41, -2.3, 0.4, 2.2], "optB88-vdW": [-0.28, 1.22, -0.3, 2.0, 3.6], "RPBE": [-0.21, 1.32, -1.3, 1.1, 2.9], "bonds_at_the_saddle": "C–C 2.02 Å", "log10_prefactor": 12.8}, {"step": "CH* → C* + H*", "times": "2", "values": "as above"}, {"step": "2 H* → H2*, with no saddle by assumption", "times": "8", "values": "as above"}, {"step": "H2* → H2(g)", "times": "8", "values": "as above"}, {"step": "Ru* → Ru(s)", "values": "as above"}]}, "by_thermodynamics": {"about": "Each reactant's most favourable overall reaction by itself or with the film, whatever its rate, among the calculated solids and this network's gases, by rev-vdW-DF2's free energy at 300 °C.", "Ru(EtCp)(dmpd)": {"reaction": "Ru(EtCp)(dmpd)(g) → Ru(s) + 9 C(s) + 5 CH4(g)", "electronic energy, and free energy at 200, 300 and 400 °C with each gas at 1 bar, in eV": {"rev-vdW-DF2": [-5.27, -7.92, -8.41, -8.88], "r²SCAN+rVV10": [-5.35, -8.01, -8.5, -8.97], "optB88-vdW": [-5.42, -8.07, -8.56, -9.03], "RPBE": [-4.61, -7.27, -7.76, -8.23]}, "agreement": "The functionals agree on the sign at 300 °C, where they differ by up to 0.80 eV, or 10% of its mean size."}, "O3": {"reaction": "3/2 Ru(s) + O3(g) → 3/2 RuO2(s)", "electronic energy, and free energy at 200, 300 and 400 °C with each gas at 1 bar, in eV": {"rev-vdW-DF2": [-6.59, -5.51, -5.3, -5.09], "r²SCAN+rVV10": [-7.4, -6.32, -6.11, -5.9], "optB88-vdW": [-7.05, -5.96, -5.75, -5.54], "RPBE": [-5.23, -4.15, -3.94, -3.73]}, "agreement": "The functionals agree on the sign at 300 °C, where they differ by up to 2.17 eV, or 41% of its mean size."}, "H2": "none"}, "decomposition_in_the_gas": {"method": "Single points in Gaussian bases in our DFT code, on PBE0-D3(BJ) structures, for the single steps that a search with the learned potential OrbMol-v2 found likeliest. Saddles have transition-state theory's rates, and bonds that break without one a ceiling, from rejoining at every collision. The rates are for 10 Pa of the vapour in 100 Pa of N2, and are forward ones alone, so less is lost where the products rejoin. Surfaces, chains and routes of several steps aren't counted, and can be far faster. Against 5 measured rates of silanes' and aluminium alkyls' eliminations at high pressure, the rates were off by a mean factor of 18.1 in ωB97M-V, 19.8 in PBE0-D3(BJ) and 86.0 in r²SCAN-D4. As free-energy barriers, in ωB97M-V, 8 differences between them of over 0.2 eV (0.68 on average) were 29% off, and 100% had the right sign. So ωB97M-V missed our pass mark (tenfold, with differences under 50% off and 85% right in sign). No transition metal's rate was checked, nor the slowing at low pressure. These rates aren't in the simulation.", "Ru(EtCp)(dmpd)": {"fastest_at_400_°C": "Ru(EtCp)(dmpd) → Ru(cyclo[C(CH2)CHCHCHCH])(dmpd) + CH3", "log10 of a ceiling on the calculated channels' forward rate per second at 200, 300 and 400 °C": {"ωB97M-V": [-18.6, -11.9, -7.2], "PBE0-D3(BJ)": [-16.9, -10.5, -6.0], "r²SCAN-D4": [-13.4, -7.6, -3.6], "ωB97M(2)": [-18.8, -12.1, -7.4]}}, "O3": {"fastest_at_400_°C": "O3 → O2 + O", "log10 of a ceiling on the calculated channels' forward rate per second at 200, 300 and 400 °C": {"ωB97M-V": [0.5, 1.8, 2.7], "PBE0-D3(BJ)": [0.5, 1.8, 2.7], "r²SCAN-D4": [-1.4, 0.2, 1.4], "ωB97M(2)": [0.3, 1.6, 2.5], "CCSD(T)": [-1.6, 0.1, 1.3]}}, "H2": {"fastest_at_400_°C": "H2 → 2 H", "log10 of a ceiling on the calculated channels' forward rate per second at 200, 300 and 400 °C": {"ωB97M-V": [-39.8, -31.6, -25.8], "PBE0-D3(BJ)": [-38.0, -30.1, -24.5], "r²SCAN-D4": [-39.4, -31.3, -25.6], "ωB97M(2)": [-39.8, -31.6, -25.8], "CCSD(T)": [-40.2, -31.9, -26.1]}}}}, "simulated_growth": {"about": "Simulated every 25 °C. Growth is the metal's atoms a nm² in the last cycle, and counts from 0.15. It's unlimited, as in chemical vapour deposition, if it's over 30 or if a dose of the precursor by itself still deposits over a quarter as much after 200 to 1,900 s of it, on the shared steps, which lack any traps or routes that this cycle's add. That deposit may then still be changing, by tenfold or more. What one reactant deposits otherwise is named at about that share, and etching is a net loss of the metal. Such rates assume an endless supply of gas. Self-limited growth needn't be saturated, since the cycle may clear the residues that stop a reactant by itself. A window is where growth is self-limited, the metal's share of the deposit is within 9 at.% of the film's, the precursor doesn't go on depositing with its residues, and no foreign solid is named. One is named only if it's favoured at the end of every dose (in unlimited growth, of the precursor's), among the elements and the incomplete set of compounds, nearly all binary, that were calculated. The face also has to hold over one atom a nm² of each of its foreign elements, even if only in whole ligands, so a solid may be favoured within a window too. Of several, the one that gains most for each of its atoms is named, though another may be more stable. All four functionals put every checked deposition from a halide, a carbonyl or RuO4 too far uphill, by about half of its enthalpy's mean size, so a lack of growth, or etching, may be false even where they agree.", "doubt": "The precursor's carbon has no sink in the model's main runs, so any that stays shuts the face, and limits the growth by assumption. A lack of deposition by the precursor alone, or a window's upper end, is therefore no sign that it's stable. In the other limit, if its carbon can also become graphite with no barrier, which may be too easy, the precursor alone first goes on depositing at 300 °C in rev-vdW-DF2. Only bare C atoms and chains become graphite, so any other fragments can jam the face, and delay that by over 100 K. RuO3 leaves as fast as its vapour pressure in the model allows at 650 °C in r²SCAN+rVV10. That rate is an upper bound, and the pressure can be several powers of ten off, so any etching, onset or end of growth there is unsure. Up to 400 °C the film is etched as RuO4 in only some functionals (325 to 400 °C in RPBE), so that may be their error. Near or below the simulated amounts of O*, DFT's layers rebuild the face or react, so their saturation is unsure, and a real face may go on reacting.", "rev-vdW-DF2": {"outcomes": {"50 to 150 °C": "no growth of Ru", "175 to 600 °C": "self-limited growth", "625 to 650 °C": "etching"}, "°C": [100, 150, 200, 250, 300, 350, 400], "Ru in a cycle": [0, 0.039, 0.68, 0.81, 0.75, 0.77, 0.75], "Ru from the precursor alone, with no sink for its carbon": [0, 0, 0, 0, 0, 0, 0], "Ru from the precursor alone, if its residues can form solids, and its carbon graphite, with no barrier": [0, 0.03, 0, 0, 0.2, 5.8, 49], "C left in broken ligands by its first dose": [18, 17, 14, 11, 9.8, 8.9, 8.3], "at_150_°C_where_the_cycles_give_no_growth": {"left_on_each_nm2": {"O*": 4.5, "CCHCHC*": 3.1, "H*": 2.1, "CCHCHCCHC*": 0.83}, "most_limiting_step": "CCHCHC* → 2 CHC*, in the dose and purge of O3. Its barrier on the bare face is 1.47 eV. Made ten times faster both ways, it raises the growth a few cycles later from 0.039 to 0.17, the most of 46 tried that pile up no residue. Over the last 20 of 200 more cycles the mean growth is 0.11 with that haste, and 0.039 without."}}, "r²SCAN+rVV10": {"outcomes": {"50 to 175 °C": "no growth of Ru", "200 to 650 °C": "self-limited growth"}, "°C": [100, 150, 200, 250, 300, 350, 400], "Ru in a cycle": [0, 0, 0.27, 1.2, 1.1, 1.1, 1.1], "Ru from the precursor alone, with no sink for its carbon": [0, 0, 0, 0, 0, 0, 0], "Ru from the precursor alone, if its residues can form solids, and its carbon graphite, with no barrier": [0, 0, 0, 0, 0, 0.57, 5.5], "C left in broken ligands by its first dose": [19, 20, 18, 17, 15, 14, 13], "at_175_°C_where_the_cycles_give_no_growth": {"left_on_each_nm2": {"H*": 4.3, "O*": 3.5, "CCHCHC*": 3.2, "CCHCHCCHC*": 0.68}, "most_limiting_step": "CCHCHC* → 2 CHC*, in the dose and purge of O3. Its barrier on the bare face is 1.52 eV. Made ten times faster both ways, it raises the growth a few cycles later from 0.07 to 0.32, the most of 42 tried that pile up no residue. Over the last 20 of 200 more cycles the mean growth is 0.24 with that haste, and 0.07 without."}}, "optB88-vdW": {"outcomes": {"50 to 175 °C": "no growth of Ru", "200 to 500 °C": "self-limited growth", "525 to 575 °C": "no growth of Ru", "600 to 650 °C": "etching"}, "°C": [100, 150, 200, 250, 300, 350, 400], "Ru in a cycle": [0, 0.026, 0.47, 0.76, 0.6, 0.53, 0.49], "Ru from the precursor alone, with no sink for its carbon": [0, 0, 0, 0, 0, 0, 0], "Ru from the precursor alone, if its residues can form solids, and its carbon graphite, with no barrier": [0, 0, 0, 0, 1.8, 8.3, 110], "C left in broken ligands by its first dose": [18, 16, 14, 11, 8.1, 6.9, 6.3], "at_175_°C_where_the_cycles_give_no_growth": {"left_on_each_nm2": {"O*": 4.3, "CCHCHC*": 3.3, "C*": 0.5, "CCHCHCCHC*": 0.12}, "most_limiting_step": "CCHCHC* → 2 CHC*, in the dose and purge of O3. Its barrier on the bare face is 1.50 eV. Made ten times faster both ways, it raises the growth a few cycles later from 0.12 to 0.47, the most of 50 tried that pile up no residue. Over the last 20 of 200 more cycles the mean growth is 0.47 with that haste, and 0.12 without."}}, "RPBE": {"outcomes": {"50 to 275 °C": "no growth of Ru", "300 to 650 °C": "etching"}, "°C": [100, 150, 200, 250, 300, 350, 400], "Ru in a cycle": [0, 0, 0, 0, -0.22, -0.33, -0.47], "Ru from the precursor alone, with no sink for its carbon": [0, 0, 0, 0, 0, 0, 0], "Ru from the precursor alone, if its residues can form solids, and its carbon graphite, with no barrier": [0, 0, 0, 0, 0, 0, 0], "C left in broken ligands by its first dose": [0, 0, 0, 0, 0, 0, 0], "at_275_°C_where_the_cycles_give_no_growth": {"left_on_each_nm2": {"O*": 4.3}}}, "rev-vdW-DF2, if every adsorbate crowds every other": {"50 to 125 °C": "no growth of Ru, with solid RuO2 favoured", "150 to 300 °C": "no growth of Ru, with solid C favoured", "325 to 600 °C": "self-limited growth", "625 to 650 °C": "etching"}}, "one_simulated_cycle": {"about": "Cycle 3 of rev-vdW-DF2's simulation at 300 °C, on each nm². Only the largest amounts are given.", "doses": [{"dose": "Ru(EtCp)(dmpd)", "gases_given_off_less_taken_up": {"H2(g)": 6.2, "Ru(EtCp)(dmpd)(g)": -0.75}, "left_after_its_purge": {"O*": 2.9, "C*": 2.5, "CCC*": 1.0, "CCHCHC*": 0.83, "CCHCHCCHC*": 0.25}}, {"dose": "O3", "gases_given_off_less_taken_up": {"O2(g)": 24000000, "O3(g)": -16000000, "CO2(g)": 10, "H2O(g)": 1.2}, "left_after_its_purge": {"O*": 13}}, {"dose": "H2", "gases_given_off_less_taken_up": {"H2(g)": -10, "H2O(g)": 10}, "left_after_its_purge": {"O*": 2.9}}]}, "simulated_window_up_to_400_°C": {"rev-vdW-DF2": "175 to 400 °C", "r²SCAN+rVV10": "200 to 400 °C", "optB88-vdW": "200 to 400 °C", "RPBE": "none", "agreement": "The functionals disagree on whether there is one.", "rev-vdW-DF2, if every adsorbate crowds every other": "325 to 400 °C", "what the precursor's own deposition leaves of each window if its carbon can also become graphite with no barrier": {"rev-vdW-DF2": "175 to 275 °C", "r²SCAN+rVV10": "200 to 325 °C", "optB88-vdW": "200 to 275 °C"}, "caveat": "Within rev-vdW-DF2's window, a long dose of the precursor by itself favours solid C. It might go on decomposing on that solid, which the model can't show, so a real window may end far lower.", "solids_within_a_cycle": "At 300 °C rev-vdW-DF2 favours solid C after Ru(EtCp)(dmpd), by 0.42 eV an atom; and RuO2 after O3, by 0.71 eV an atom. The model keeps such atoms on top, for another dose to remove, so a real film may be less pure, or that solid."}}